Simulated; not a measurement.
{"formula": "Li3P", "space_group": "P6_3/mmc", "property": "point defect", "of": {"defect": "P vacancy"}, "method": {"name": "r²SCAN supercell at one k-point, searched from several starting structures in PBEsol, corrected for its size, and set against HSE06's band edges", "program": "VASP 6.6.1, with our DFT code for the band edges and the permittivity, and pydefect 0.10.1 for the correction", "known_error": "Seven anion vacancies' levels were 0.6 eV from measured ones on average; formation energies were 0.5 eV off for Schottky and Frenkel pairs, nearly all in halides, and a like calculation of neutral oxygen vacancies was 0.8 eV off."}, "notes": ["Charges from +3 to +1 were calculated, in a supercell of 64 atoms whose images lie 10.5 Å apart. There, at one mean-value k-point, away from Γ, VASP relaxed six defect structures with PBEsol, and then, with r²SCAN, the best at each charge that the defect held. A relaxation stops, often at its first step in the second functional, once it is predicted to gain under 4 meV more in the first or 8 meV in the second, and that gain is counted. One that runs out of steps may have up to 50 meV left. The size correction (after Kumagai and Oba) uses a static permittivity of 10.9 to 11.0 by axis.", "Aligned by the mean electrostatic potential, HSE06's valence-band top lies 0.32 eV below r²SCAN's, and its conduction-band bottom 0.13 eV below r²SCAN's, whose gap is 1.11 eV with the supercell's settings. Unless it is said below, a deep level stays put while those edges move, so its depth changes by that edge's shift."], "caution": "Some of these results are doubtful; see the notes after them.", "structure": {"cell": {"a": 4.229, "c": 7.557}, "sites": [["Li", "2b", 0, 0, 0.25], ["Li", "4f", "1/3", "2/3", 0.5843], ["P", "2c", "1/3", "2/3", 0.25]], "relaxed_in": "r²SCAN", "starting_structure": "a measured one from the Crystallography Open Database"}, "values": {"host_band_gap_eV": 1.3, "stable_charges": [2, 1, 0], "further_charges_may_be_stable": true, "transition_levels": [{"charges": "+2/+1", "above_valence_band_eV": 0.47, "below_conduction_band_eV": 0.83}, {"charges": "+1/0", "above_valence_band_eV": 1.27, "below_conduction_band_eV": 0.04, "kind": "shallow donor"}], "formation_energy_with_fermi_level_at_valence_band_top_eV": {"+3": -0.75, "+2": -1.13, "+1": -0.65, "0": 0.61}, "formation_energy_with_fermi_level_in_mid_gap_eV": 0.0, "growth_for_these_energies": {"favours_the_defect": "most", "chemical_potentials_from_elements_at_0_K_eV": {"P": -3.19}, "in_equilibrium_with": ["elemental Li"]}, "opposite_growth": {"chemical_potentials_from_elements_at_0_K_eV": {"P": -0.24}, "in_equilibrium_with": ["solid LiP from the Materials Project"], "adds_to_formation_energy_eV": 2.96}, "unpaired_electrons": {"+2": 1, "+1": 0}, "capture_of_a_carrier": {"charge_before": 2, "captures": "electron", "zero_phonon_line_eV": 0.83, "relaxation_energy_eV": 0.32, "mean_phonon_energy_meV": 47, "huang_rhys_factor": 6.9, "classical_barrier_to_nonradiative_capture_eV": 0.2, "emission_peak_if_radiative_eV": 0.5, "emission_width_at_300_K_eV": 0.34}}, "ground_state": {"method": "r²SCAN", "program": "our DFT code", "energy_above_hull_meV_per_atom": 0, "magnetic_order": "none"}, "notes_on_the_results": {"notes": ["The level (+1/0) is shallow: no supercell had that charge, and a hydrogen-like model with a calculated band mass of 0.32 free-electron masses binds it by roughly 0.036 eV.", "At a charge of +2, with one unpaired electron, its 11 nearest Li (at first 2.44 to 2.74 Å away) move by up to 0.3 Å outwards. At a charge of +1, its 11 nearest Li (at first 2.44 to 2.74 Å away) move by up to 0.3 Å outwards and 0.1 Å inwards.", "At a charge of +2 the defect can capture an electron from the conduction-band bottom, which frees 0.83 eV. The atoms then move, by 0.9 amu^½ Å in mass-weighted distance, and give 0.32 eV to phonons, so the emission peaks at 0.50 eV. Of that relaxation, 0.14 eV is the correction for the cell's size, mostly for the ions' polarisation beyond it. The motion and its forces are only those within the cell. By the forces that set off that motion, the phonons' mean energy is 47 meV, and so the Huang–Rhys factor is 6.9. That makes the band 0.29 eV wide at half its height in the cold, and 0.34 eV at 300 K. The two states' parabolas cross 0.20 eV up, which is the classical barrier to capture without light. Any error in HSE06's gap passes into these energies. Stiff modes rule the phonons' mean energy, so the Huang–Rhys factor is a lower bound. In our tests in GaN, this method's emission peaks were 0.15 to 0.9 eV too low.", "No run was made at a charge of 0, so a deeper state there isn't ruled out. No run was made at a negative charge, since the search stops where PBEsol shows no level of the defect's own for more electrons, so such a state isn't ruled out.", "With the Fermi level less than 0.65 eV above the valence-band top its energy is below zero, so it would form until it had pushed the Fermi level back.", "The remaining notes are on the crystal's structure and ground state.", "Learned potentials relaxed some other structures of this formula and put them higher, and DFT didn't calculate them, so one may still be lower.", "At its size, the gap in r²SCAN is typically 20 to 40% too narrow, by our tests, and can be under half the real one."]}, "run_times": {"this_property": ["Our DFT code, r²SCAN single point (8 atoms, 108 k-points): 4 s on 4 vCPUs (Intel Xeon).", "Our DFT code, HSE06 single point with band energies (8 atoms, 196 k-points, bands at 2 k-points): 25 s on 16 vCPUs (Intel Xeon).", "Our DFT code, r²SCAN single point with band energies (8 atoms, 196 k-points, bands at 4 k-points): 6 s on 4 vCPUs (Intel Xeon).", "Our DFT code, r²SCAN DFPT Γ-point phonons, permittivity and Born charges with their ground state (8 atoms, 196 k-points, further k-points of its own for the field's response): 17 s on 16 vCPUs (Intel Xeon).", "pydefect, finite-size charge corrections, 11 runs: 2 to 4 s each on 4 vCPUs, summing to 38 s.", "Its runs, timed or not, include those on the perfect crystal, and any on an element, but not those behind its hull of competing phases."]}}